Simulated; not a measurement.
{"formula": "SrLu2O4", "space_group": "Cmcm", "property": "band gap", "method": {"name": "HSE06, without phonons or spin–orbit coupling, but for the values that name the coupling", "program": "dft"}, "notes": ["The change that spin–orbit coupling makes to the gap is from HSE06 made self-consistent with it.", "Coordinates of k are in the reciprocal axes of the conventional cell."], "caution": "The crystal's structure or ground state is in some doubt; see the notes after the results.", "values": {"band_gap_eV": 4.7, "gap_type": "indirect", "valence_top_at": "Γ", "conduction_bottom_at": "zone-boundary point k = (0, 1, 0)", "least_direct_gap_eV": 4.81, "least_direct_gap_at": "zone-boundary point k = (0, 1, 0)", "band_gap_with_spin_orbit_eV": 4.68, "least_direct_gap_with_spin_orbit_eV": 4.79}, "structure": {"cell": {"a": 3.295, "b": 10.907, "c": 10.968}, "sites": [["Sr", "4c", 0, 0.113, 0.25], ["Lu", "8f", 0, 0.3667, 0.0721], ["O", "4a", 0, 0, 0], ["O", "4c", 0, 0.4487, 0.25], ["O", "8f", 0, 0.2639, 0.6077]], "relaxed_in": "r²SCAN", "starting_structure": "a calculated one from the Materials Project"}, "ground_state": {"method": "r²SCAN", "program": "dft", "energy_above_hull_meV_per_atom": 33, "band_gap_eV": 3.45, "magnetic_order": "none"}, "notes_on_the_results": {"notes": ["The remaining notes are on the crystal's structure and ground state.", "The crystal lies 33 meV per atom above another structure of this formula, one from the Materials Project in space group Pnma."], "on_the_method": {"known_error": "In our tests on crystals other than halides to which it gave 4 to 6 eV, HSE06 missed 14 measured band gaps by 0.4 eV on average, nearly always too narrow, and 28 edges of absorption by as much, either way."}}, "run_times": {"this_property": ["HSE06 single point with band energies (14 atoms, 24 k-points, bands at 2 k-points): 16 s on 16 vCPUs (AMD EPYC).", "r²SCAN+SOC single point with band energies (14 atoms, 40 k-points, with a search for the band edges over many further k-points): 26 s on 4 vCPUs (Intel Xeon 6975P-C).", "HSE06+SOC single point (14 atoms, 24 k-points): 83 s on 16 vCPUs (AMD EPYC).", "Together these used 28 vCPU-minutes."]}}